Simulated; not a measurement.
{"formula": "WIr3", "space_group": "Pmmn", "property": "Mössbauer parameters", "of": {"nucleus": "193Ir"}, "method": {"name": "r²SCAN", "program": "dft", "known_error": "These runs use's own PAW data, which differ from the ground state's."}, "notes": ["Spin–orbit coupling is left out, which can move the gradients at and beside W and Ir. In our tests it moved some heavy elements' by next to nothing, and Bi's in Bi₂Se₃ by over half."], "structure": {"origin_choice": 2, "cell": {"a": 4.365, "b": 5.522, "c": 4.808}, "sites": [["W", "2a", 0.25, 0.25, 0.1688], ["Ir", "2b", 0.25, 0.75, 0.1655], ["Ir", "4e", 0.25, 0.0051, 0.6705]], "relaxed_in": "r²SCAN", "starting_structure": "a calculated one from the Alexandria database"}, "values": {"sites": {"Ir1": {"isomer_shift_mm_per_s": 0.38, "quadrupole_splitting_mm_per_s": 0.82, "Vzz_1e21_V_per_m2": 5.08, "asymmetry": 0.55, "Vzz_axis": "along b (towards a neighbouring W)"}, "Ir2": {"isomer_shift_mm_per_s": 0.4, "quadrupole_splitting_mm_per_s": 0.77, "Vzz_1e21_V_per_m2": 4.92, "asymmetry": 0.25, "Vzz_axis": "at 55° to its shortest bond (to Ir)"}}, "mean_isomer_shift_mm_per_s": 0.4}, "ground_state": {"method": "r²SCAN", "program": "dft", "energy_above_hull_meV_per_atom": 28, "magnetic_order": "none"}, "notes_on_the_results": {"notes": ["The parameters are for atoms at rest. Velocities are for the γ ray of 73 keV. The splitting has the sign of eQVzz, for the ground level's tabulated quadrupole moment Q of +751 mb (Stone, IAEA, INDC(NDS)-0833, 2021). A site's number counts its element's sites in the structure's order.", "By Löwdin's projections in the DFT code, Ir1's d orbitals hold 7.88 electrons, and dxy + dx²−y² − (dxz + dyz)/2 − dz² is +0.02, with z along the axis of Vzz; Ir2's d orbitals hold 7.86 electrons, and dxy + dx²−y² − (dxz + dyz)/2 − dz² is 0.00, with z along the axis of Vzz. These counts move charge from anions to cations, so they compare only between sites with like neighbours, and to about 0.03 electron. A positive imbalance makes Vzz more positive, but uneven p orbitals, which aren't counted, often outweigh it.", "The isomer shift is against Ir metal, from the density at the nucleus by a straight line that is fitted to the measured shifts of 7 sites. So few sites make the known error itself unsure, and five of them are complex ions, which we calculated in salts of our own choice.", "The remaining notes are on the crystal's structure and ground state.", "The crystal lies 28 meV per atom above another structure of this formula, a measured one (COD 1538094) in space group P6_3/mmc."]}, "run_times": {"this_property": ["r²SCAN single point with electric field gradients (8 atoms, 3,388 k-points): 42 s on 4 vCPUs (AMD EPYC).", "r²SCAN single point with electric field gradients on a coarser k-mesh as a check (8 atoms, 1,620 k-points): 72 s on 4 vCPUs (Intel Xeon).", "r²SCAN single point (8 atoms, 756 k-points): 38 s on 4 vCPUs (Intel Xeon).", "Together these used 10 vCPU-minutes."]}}